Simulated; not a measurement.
{"formula": "CaPd2Al", "space_group": "Pmmn", "property": "optical response and colour of a metal", "method": {"name": "r²SCAN", "program": "dft", "known_error": "In our tests on 21 metals, its reflectance near 633 nm missed the measured one by 4 percentage points in the median, but by 19 to 28 in copper, TiN and AuAl₂, and in an earlier test by 38 in VN."}, "notes": ["The spectrum is that of independent particles, without local fields or spin–orbit coupling. The free electrons' damping isn't calculated, but taken as 0.1 eV. The transitions between bands are smeared by 0.1 eV, and their lifetimes, which would smooth peaks and dips, are left out.", "A reflectance is a flat surface's at normal incidence, and the colour is that of its mirror reflection in daylight. They and ε are means over polarisations. The film is free-standing and has that mean ε, and the sunlight is AM1.5G. The sphere is far smaller than the wavelength, and a value for a range is a mean over photon energy.", "The lowest plasmon is taken as the first energy at which ε₁ rises through zero with an ε₂ under 2, or under 5 if that zero is sharp. The strongest peak of energy loss can lie far higher."], "structure": {"origin_choice": 2, "cell": {"a": 4.272, "b": 6.74, "c": 5.563}, "sites": [["Ca", "2a", 0.25, 0.25, 0.1526], ["Pd", "4e", 0.25, 0.0473, 0.6503], ["Al", "2b", 0.25, 0.75, 0.3591]], "relaxed_in": "r²SCAN", "starting_structure": "a calculated one from the Alexandria database"}, "values": {"unscreened_plasma_energy_of_free_electrons_eV": 4.9, "least_unscreened_plasma_energy_over_polarisations_eV": 2.67, "polarisation_of_plasmon_and_onset": "along a", "lowest_plasmon_eV": 6.9, "interband_onset_eV": null, "reflectance_percent": {"450 nm": 48, "550 nm": 61, "633 nm": 70, "650 nm": 72}, "permittivity_at_633_nm": {"ε1": -9.2, "ε2": 9.6}, "interband_ε2": {"0.5 eV": 62, "0.75 eV": 58, "1 eV": 30, "1.25 eV": 21, "1.5 eV": 19, "2 eV": 9.1, "3 eV": 6.4, "5 eV": 4.2}, "plasmonic_quality_−ε1/ε2_at_633_nm": 0.95, "colour_CIELAB": {"L*": 83, "a*": 3, "b*": 12, "C*": 13}, "sunlight_absorbed_by_an_opaque_piece_percent": 33, "daylight_through_a_10_nm_film_percent": 43, "width_of_hyperbolic_range_eV": 0.0, "absorption_of_a_small_sphere_in_water_um2_per_um3": {"400 to 700 nm": 31, "700 to 1350 nm": 3.4}, "mean_interband_ε2_from_800_to_2500_nm": 37}, "ground_state": {"method": "r²SCAN", "program": "dft", "energy_above_hull_meV_per_atom": 62, "magnetic_order": "none"}, "notes_on_the_results": {"notes": ["The free electrons' plasma energy is 4.90 eV (6.0 along a, 5.4 along b and 2.7 along c). The plasmon is given for light polarised along a, where the crystal conducts best. With the transitions between bands, the lowest plasmon lies at 6.90 eV, where that polarisation's ε₁ rises through zero and ε₂, with the free electrons' part, is 2.0. By axis, the lowest plasmons are: 6.90 eV along a, 7.41 eV along b and none under 8 eV (a zero at 0.45 eV is too damped) along c.", "For light polarised along a, the ε₂ of the transitions between bands is already over 1 at 0.3 eV, the lowest energy that is looked at, so no onset is given. A clear window, in which it stays under 1 just above the plasmon, is looked for only where the plasmon lies under 5 eV.", "At 633 nm, by axis, ε is −13 + 6.0i along a, −11 + 6.9i along b and −4.3 + 16i along c. Depending on the polarisation, it reflects 80% along a, 75% along b and 56% along c, a contrast of 24 points.", "The absorption of a small sphere of it in water has no strong, clear peak between 0.5 and 5 eV, but rises to 97 μm² per μm³ by 5 eV. The sphere's plasmon needs ε₁ near −3.5 and a small ε₂.", "From 6.08 eV to 7.40 eV, ε₁ is negative for one polarisation and positive for another, and that is the widest of several such stretches. But to count as hyperbolic it has to be larger in size than ε₂ in both, and no such range is 0.05 eV wide. Within that stretch it comes nearest at 6.30 eV, where ε is −0.55 + 2.0i along a, −0.64 + 2.8i along b and 0.79 + 3.0i along c."]}, "run_times": {"this_property": ["r²SCAN single point with independent-particle optics (8 atoms, 360 k-points, 180-point k-mesh for the optics, 127 bands, k·p interpolation between the k-points): 2.6 min on 4 vCPUs (Intel Xeon)."]}}